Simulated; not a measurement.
{"what": "Modifying a surface, as before an etch: N replaced by 3 F, on a rearranged form of bare β-Si₃N₄(0001)", "coverage": "3 exchanges in the cell, which is 2.0 per nm², or 1 for each (1×1) cell of the unreconstructed face", "series": "The coverage changes, through 1, 2, 3, 4, 6 and 8 in the cell.", "method": "Plane-wave PAW DFT in our DFT code, with a smooth cutoff centred on 570 eV, a Γ-centred 2×2 mesh, a dipole correction, and Gaussian smearing of 0.02 eV, extrapolated to zero. Slabs and gases were relaxed in r²SCAN+rVV10. RPBE, rev-vdW-DF2 and HSE06 are single points on the r²SCAN+rVV10 structures and lattice, and of those only rev-vdW-DF2 has dispersion. The cell keeps the untreated lattice, so a modified layer can be strained. Energies have no zero-point, thermal or spin–orbit terms, and none is a barrier. Each slab's energy had a search for lower electronic states, spin-polarised ones included (a lighter one in HSE06). Each gas is the lowest of a few shapes, in each functional's own lowest spin, which needn't be the measured ground state.", "starting_surface": "H₁₈N₆₀Si₄₅, over 149.9 Å². The slab was cut from the bulk crystal, with five atomic planes. Its lowest layers are held at the bulk's places, and their cut bonds are capped with H. Its top was annealed with the learned potential PET-MAD-S 1.6, and r²SCAN+rVV10 then chose among several forms. This is the cleaved face, whose threefold Si and twofold N atoms have states in the gap. The crystal's own narrow channels run straight through the slab, to its held back. All that, and any count in its name, describes the surface as it was first made. A further search with nothing added, on learned potentials and then in DFT, found a rearranged form, which is the start here. Its energy against the first, in eV a cell, is -1.51 in r²SCAN+rVV10, -1.93 in RPBE and -1.71 in rev-vdW-DF2. Back bonds broken: 3 Si–N. New ones: 9 Si–N. Pairs of tetrahedra that share an edge, which may be unusually reactive: 9, against 0 at first. Atoms other than H, N, O, S and halogens that lie over 1.2 Å from the first places that they best match: 3 Si (up to 2.2 Å). A real surface needn't have this form.", "search": "Basin hopping with short anneals, on the learned potentials PET-MAD-XS and PET-MAD-S (1.6), which have no spin, tried 13,548 structures, with the added atoms on the surface, in its bonds and beneath it. From the lowest, 200 more were tried on another learned potential. The lowest from a search that began on the surface as it was first made was a start and a candidate too. The lowest structures with other added elements were also tried here, first on a learned potential. The surface's own atoms could move, but none was added or lost beyond the exchange, which fixes only the net composition. A structure didn't count if a molecule had come off, if two like added atoms had bonded, if one lay among the held atoms, or if it stood over 6 Å above the starting top. DFT calculated 9 of them and relaxed 2, with PET-MAD-S choosing the optimiser's steps. The lowest in this cell needn't be the real surface's form, nor one that it can reach.", "known_errors": "This surface's values haven't been checked against measurements. On elemental metals, r²SCAN+rVV10 overbound 14 measured adatoms by a mean 12% of their bonds (0.41 eV), and RPBE erred by 5%. Against nine measured enthalpies of reactions among main-group gases, the bare electronic energies were off by a mean 2% (0.16 eV) in r²SCAN+rVV10, 8% in RPBE, 5% in rev-vdW-DF2 and 2% in HSE06. Against four of tungsten's fluorides, which also lack spin–orbit coupling, r²SCAN+rVV10 overbound by a mean 7% (0.9 eV). Removal energies haven't been checked against measurements, and aren't etch rates. They can jump by several eV between coverages, with how well the hole heals. Of about 1,600 whose remaining atoms another calculation also reached, a fifth were over 10% lower with the rest in its lowest known form. RPBE's removal energies can be far below the others'. In one test each on Si, TiN and HfO₂, relaxing the slabs in RPBE at its own volume raised them by 1, 5 and 19% (up to 0.65 eV), which closed under a fifth of that difference. A second search, twice as hard and from another seed, ended over 0.05 eV a cell above or below the first in 3 of 78 plain overlayers, and in 33 of 76 rebuilt layers. Those 33 differed by a median 3% of the mean reaction energy (0.04 eV), and four by over 10%. On the same structures and one k-point, VASP differed from our DFT code by a mean 0.7% in both 173 reaction energies (0.01 eV) and 100 removal energies (0.03 eV). Lower structures can still have been missed. A rebuilt layer's shift of levels depends on the structure that its search ended in, which all the methods share. In 76 such layers a second search moved it by a mean 22% (0.24 eV) in r²SCAN+rVV10, and by up to 2 eV, with a change of sign. It moved 78 plain overlayers' shifts by a mean 4%, and seven of those by 0.05 to 0.5 eV.", "lowest_structure_in_r²SCAN+rVV10": "Back bonds broken in the cell, besides those of the atoms that were exchanged: 3. Added atoms that lie beneath a neighbour: 0. Atoms other than H, N, O, S and halogens that lie over 1.2 Å from the starting places that they best match: 6 Si (up to 1.4 Å). New bonds among the surface's own atoms: 3 Si–N. These changes count from the rearranged start. Of the back bonds of the surface as it was first made it breaks fewer (none), so some may only undo that rearrangement.", "reaction_energies_eV (negative is downhill)": [{"reaction": "N(surface) + 3 HF(g) → 3 F(surface) + NH₃(g)", "mean_from_the_starting_surface": {"r²SCAN+rVV10": -9.27, "RPBE": -8.09, "rev-vdW-DF2": -8.42, "HSE06": -9.01}, "methods_on_its_sign": "they agree", "mean_from_2_to_3_in_the_cell": {"r²SCAN+rVV10": -9.83, "RPBE": -8.84, "rev-vdW-DF2": -8.9, "HSE06": -9.7}}, {"reaction": "N(surface) + 3/2 F₂(g) → 3 F(surface) + 1/2 N₂(g)", "mean_from_the_starting_surface": {"r²SCAN+rVV10": -16.72, "RPBE": -15.38, "rev-vdW-DF2": -15.71, "HSE06": -16.62}, "methods_on_its_sign": "they agree"}], "taking_off_an_atom": {"about": "The energy to take one atom of the surface into the gas, alone or with ligands from within 5 Å. PET-MAD-S ranked up to 12 unlike atoms that have enough within that reach, mostly with only their own and the nearest others, and DFT relaxed what the easiest of those left behind. That had no further search, so each value is an upper bound on its reaction's energy in this cell. A lone atom was taken from a modified site. Bonds and moves are net changes, since a like atom can drop into the hole. Only these products were tried.", "from_this_surface": [{"leaves_as": "SiF₄(g)", "its_unpaired_electrons_in_r²SCAN+rVV10": 0, "energy_eV": {"r²SCAN+rVV10": 10.47, "RPBE": 8.86, "rev-vdW-DF2": 9.77, "HSE06": 10.17}, "methods_on_the_sign": "they agree", "bonds_cut": {"Si–F": 3, "Si–N": 3}, "its_ligands": "It had 1 of its 4 ligands, and took 3 from other atoms.", "atoms_tried": 1, "largest_move_of_the_rest_Å": 0.56}]}, "the_modified_layer": {"about": "All in r²SCAN+rVV10, as means over each group. For the surface's own atoms, two numbers are the values before and after the modification. Bonds are judged by distance. A back bond joins two of the starting surface's atoms, other than H and terminal groups, and counts as broken once it's 25% longer or another atom has gone into it. ICOHP (more negative for a stronger covalent bond, and not a bond energy) and the bond order ICOBI come from our DFT code's own, still provisional projection, and compare only between bonds of the same elements. Bader's charges are left out where their basins are in doubt. Löwdin's depend on the projection, and show only trends.", "added_atoms": [{"atoms": "9 F, bonded to 1 Si", "height_over_those_Å": 1.21, "Bader_charge_e": -0.86, "Löwdin_charge_e": -0.45, "F–Si": {"length_Å": 1.572, "ICOHP_eV": -9.04, "ICOBI": 0.69}}], "lowest_and_highest_added_atom_over_the_starting_top_Å": [0.71, 0.71], "mean_distance_to_the_nearest_like_added_atom_Å": {"F": 3.25}, "the_surface's_atoms": [{"atoms": "9 Si, bonded to 1 F of the added atoms", "rise_Å": 0.21, "Bader_charge_e": [3.09, 3.26], "change_of_Löwdin_charge_e": 0.21, "back_bonds_an_atom": {"before": 3.7, "kept": 2.7, "broken": 0.3, "lost_in_the_exchange": 0.7, "new": {"N": 0.3}}, "kept_back_bonds": {"to": "N", "length_Å": [1.771, 1.724], "ICOHP_eV": [-7.5, -8.12], "ICOBI": [0.774, 0.794]}}], "broken_back_bonds_in_the_cell": 3}, "levels_eV": {"about": "The edges are the highest filled and lowest empty levels on the mesh, from the vacuum over the top face. The whole slab's are often states of its untreated back, so the upper half's take only levels with a third or more of their weight above about the starting slab's middle, and can jump by 1 eV or more as a level crosses that share. They are a thin slab's, which may be surface states, and aren't the bulk's ionisation energy or electron affinity.", "edges": {"r²SCAN+rVV10": {"before": {"whole_slab": [-6.38, -3.11], "upper_half": [-6.38, -3.11]}, "after": {"whole_slab": [-7.32, -2.65], "upper_half": [-7.32, -2.31]}}, "HSE06": {"before": {"whole_slab": [-6.97, -2.82], "upper_half": [-6.97, -2.82]}, "after": {"whole_slab": [-7.99, -2.91], "upper_half": [-7.99, -2.11]}}}, "rise_of_the_vacuum_level_over_the_held_atoms'_potential": {"r²SCAN+rVV10": 0.74, "RPBE": 0.71, "rev-vdW-DF2": 0.7, "HSE06": 0.81}}, "other_structures": {"others_that_r²SCAN+rVV10_relaxed_to_within_0.01_to_0.2_eV_a_cell": 0}, "structure": {"about": "Relaxed in r²SCAN+rVV10, in Cartesian Å, and without its 60 deepest atoms.", "cell": [[13.158, 0.0, 0.0], [-6.579, 11.395, 0.0], [0.0, 0.0, 27.0]], "added": ["F 0.69 4.92 10.20", "F 7.27 1.12 10.20", "F 7.27 8.72 10.20", "F 1.97 1.94 10.20", "F 1.97 9.54 10.20", "F 8.55 5.74 10.20", "F 3.92 4.53 10.20", "F 10.50 0.74 10.20", "F -2.66 8.33 10.20"], "others": ["Si 0.45 5.90 8.99", "Si 7.03 2.10 8.99", "Si 7.03 9.70 8.99", "Si 1.24 1.24 8.99", "Si 4.88 4.25 8.99", "Si 1.24 8.84 8.99", "Si 11.46 0.46 8.99", "Si 7.82 5.04 8.99", "Si -1.70 8.05 8.99", "N -4.95 10.92 8.93", "N 1.63 7.12 8.93", "N 8.21 3.32 8.93", "N -0.40 9.24 8.93", "N 5.35 2.63 8.93", "N 6.18 5.44 8.93", "N 5.35 10.22 8.93", "N -0.40 1.65 8.93", "N -1.22 6.43 8.93", "N 4.39 0.00 7.73", "N 4.39 7.60 7.73", "N 10.97 3.80 7.73", "Si 5.11 1.58 7.54", "Si -1.19 9.98 7.54", "Si 5.11 9.17 7.54", "Si 5.39 6.19 7.54", "Si -1.47 5.38 7.54", "Si -1.19 2.39 7.54", "Si -3.92 11.23 7.54", "Si 2.66 7.43 7.54", "Si 9.24 3.63 7.54", "N 6.82 1.24 7.51", "N 6.82 8.83 7.51", "N 0.24 5.04 7.51", "N 2.10 1.49 7.51", "N 4.24 4.87 7.51", "N 2.10 9.08 7.51", "N 10.82 1.07 7.51", "N 8.68 5.29 7.51", "N -2.34 8.67 7.51", "N -0.21 9.99 6.11", "N 4.62 2.42 6.11", "N -4.40 10.39 6.11", "N 6.36 6.19 6.11", "N 4.62 10.01 6.11", "N -0.21 2.39 6.11", "N -1.96 6.22 6.11", "N 2.18 6.59 6.11", "N 8.76 2.79 6.11", "Si 7.75 8.96 6.09", "Si 3.88 4.00 6.09", "Si 1.18 5.16 6.09", "Si 1.52 9.83 6.09", "Si 10.46 0.20 6.09", "Si 7.75 1.36 6.09", "Si 8.10 6.03 6.09", "Si -2.70 7.80 6.09", "Si 1.52 2.24 6.09", "N 2.19 3.80 6.03", "N 8.77 0.00 6.03", "N -4.39 7.60 6.03"]}, "second_code": {"method": "r²SCAN+rVV10 single points on the same structures, in our DFT code and in VASP (600 eV), in eV. Both use one k-point, so they compare the codes and aren't converged values.", "N(surface) + 3 HF(g) → 3 F(surface) + NH₃(g)": {"our DFT code": -9.27, "VASP": -9.25}, "taking off SiF₄(g)": {"our DFT code": 10.47, "VASP": 10.55}}, "run_times": ["r²SCAN+rVV10 relaxation of the starting surface in our DFT code, with other functionals' single points, 2 runs (123 atoms): 472 to 1,099 s each on 16 vCPUs (AMD EPYC, Intel Xeon).", "r²SCAN+rVV10 relaxations of a gas in our DFT code, with other functionals' single points, 5 runs (2 to 5 atoms): 56 to 1,851 s each on 8 vCPUs (AMD EPYC).", "relaxations with the treatment undone, on the learned potential PET-MAD-S (1.6): 190 s on 16 vCPUs (AMD EPYC).", "HSE06 single points in our DFT code, from r²SCAN+rVV10's states, 2 runs (123 to 129 atoms): 32 to 51 s each on one H100.", "basin hopping on the learned potentials PET-MAD-XS and PET-MAD-S (1.6), 3 runs (129 atoms): 1,998 to 2,499 s each on 16 vCPUs (AMD EPYC, Intel Xeon).", "relaxations with a learned potential, and not DFT, 2 runs (129 atoms): 1 to 17 s each on one shared H100.", "r²SCAN+rVV10 relaxations of a coverage's candidates in our DFT code, with other functionals' single points (129 atoms): 963 s on 16 vCPUs (AMD EPYC).", "r²SCAN+rVV10 relaxations of the surfaces that products leave behind, in our DFT code, with other functionals' single points (124 atoms): 1,073 s on 16 vCPUs (Intel Xeon).", "single point with r²SCAN+rVV10 in our DFT code, 3 runs (123 to 129 atoms): 64 to 167 s each on 16 vCPUs (AMD EPYC, Intel Xeon)."]}